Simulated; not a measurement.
{"material": "amorphous Zr₀.₆Nd₀.₄O₁.₈ on GaN", "family": "amorphous insulators on GaN and silicon carbide", "design": {"channel": "GaN", "host": "Zr", "guest": "Nd", "share": 0.4, "nitrogen": 0}, "what": "band alignment of amorphous Zr₀.₆Nd₀.₄O₁.₈ on GaN(0001)", "method": "The line-up is the mean of 10 stacks in r²SCAN, and the insulator's edges are the median of 6 vibrating cells in dielectric-dependent PBE0. All were quenched with the learned potential PET-MAD. The channel's edges are HSE06's, with spin–orbit coupling. The code is our DFT code, but for the channel's lattice and spin–orbit shift and the permittivity, which are VASP's. The interfaces are abrupt, with no interlayer. A stack has a gap if r²SCAN gives it over 0.3 eV at its one k-point. The others are averaged in, and the barriers are unsound if they are the majority. The optical permittivity is from r²SCAN in VASP.", "check_against_measurements": {"summary": "Barriers for holes were compared with 18 photoemission values from three groups, mostly of simple oxides on GaN. A change of insulator within one group's values was 0.63 eV off, against 1.03 eV for predicting no change, but among the metal oxides alone it was hardly better than predicting no change. Barriers for electrons failed the same check (1.6 eV off, no better than no change), and oxynitrides, the interface's own dipole and the other properties are unchecked.", "properties": {"barrier for holes": {"bar": "missed, with an error in a change of 0.63 eV, where 0.5 was allowed and predicting no change gives 1.03", "least_change_taken_as_resolved": "0.65 eV"}}, "failed": {"barrier for electrons": "an error in a change of 1.63 eV, against a bar of 0.50 and 1.60 for predicting no change"}}, "known_limit": "Against 12 measured cases on GaN and SiC, ten of this method's conduction edges were within about 0.8 eV, as often high as low. MgO's was about 3 eV too low, and that of an oxide of Al and Ti 1.5 eV too high. So a change in the barrier for electrons between insulators was no better than predicting none. Where our DFT code holds a lanthanide's 4f shell in the core, it uses pslibrary's PAW files with an added f projector. That projector was set by agreement with VASP, so a repeat in VASP isn't wholly independent.", "caveats": ["The learned potential treated Nd as La. DFT has Nd with its 4f shell in the core, so the edges leave out any 4f levels.", "By our own rule, a cell is partly crystallised if its cations' strongest Bragg peak is over half a perfect crystal's. Glassy ones have 0.15 to 0.4 of it, and some lie between.", "The hybrid's gaps of these glasses can miss those of real films by about 2 eV either way. Silica's is 9.9 eV against a measured 8.9 (Afanas'ev and Stesmans, 2000), and MgO's barriers on GaN are 2.3 eV for holes and 0.1 for electrons, against a measured 1.2 and 2.8 (Supardan and colleagues, 2019)."], "against_photoemission": "This very pair wasn't compared. In the check's ZrO₂ on GaN, the insulator's conduction edge over the channel's valence edge is 0.32 eV below one group's measured value, and the barrier for holes is 0.75 eV above one group's measured value. This design may miss by another amount.", "percent_of_stacks_with_a_gap": 100.0, "channel_gap_ev": 3.154, "values": {"electron_barrier_ev": 1.493, "hole_barrier_ev": 0.927, "insulator_gap_ev": 5.574, "density_g_cm3": 5.872, "optical_permittivity": 4.274}, "standard_errors_of_sampling": {"electron_barrier_ev": 0.094, "hole_barrier_ev": 0.084, "insulator_gap_ev": 0.088, "density_g_cm3": 0.036, "optical_permittivity": 0.032}, "partly_crystallised_but_counted_with_the_rest": {"stacks": "0 of 10", "cells_of_the_glass": "0 of 6"}, "definitions": "The barrier for holes is the channel's valence edge less the insulator's, and that for electrons is the insulator's conduction edge less the channel's. By our own rule, the glass's valence edge passes over one filled level for every 20 anions, which in oxides usually puts it 0.2 to 0.7 eV under the highest, and with nitrogen can put it further. Its conduction edge passes over up to as many empty levels that are spread over fewer than ten atoms.", "run_times": ["r²SCAN and HSE06 on the channel's crystal in our DFT code (4 atoms): 11 s on 16 vCPUs (Intel Xeon).", "melt, quench and vibrations of the glass with PET-MAD, 6 runs (98 atoms): 2,039 to 2,282 s each on 4 vCPUs (AMD EPYC).", "r²SCAN relaxation of the glass in our DFT code, 6 runs (98 atoms): 210 to 508 s each on 16 vCPUs (AMD EPYC, Intel Xeon).", "levels of the glass in our DFT code, once with HSE06 and twice with dielectric-dependent PBE0, 6 runs (98 atoms): 217 to 545 s each on 16 vCPUs (AMD EPYC, Intel Xeon).", "melt and quench of the insulator on the channel with PET-MAD, 10 runs (275 atoms): 1,244 to 3,643 s each on 16 vCPUs (AMD EPYC).", "r²SCAN relaxation of the stack in our DFT code, 10 runs (365 atoms): 394 to 946 s each on 16 vCPUs (AMD EPYC, Intel Xeon)."]}